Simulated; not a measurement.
{"formula": "Ba2YF7", "space_group": "P2_1/c", "property": "Bader charges", "method": {"name": "r²SCAN, with Bader's analysis of the density", "program": "our DFT code", "known_error": "In our tests on over 100 crystals, our DFT code's and VASP's mean charges of an element differed by 0.01 e in the median, and by about 0.3 e at most, in perchlorates, where our DFT code's match a calculation with all the electrons."}, "notes": ["A Bader charge is not an oxidation state: in a salt it's usually smaller, and in an alloy it also counts how the atoms share the space.", "Our own script averages the atoms' charges, and gives any maximum of the density on a bond between two like atoms of a non-metal or metalloid to those atoms.", "The remaining notes are on the crystal's structure and ground state.", "The gap of a halide in r²SCAN is typically 25 to 35% too narrow, by our tests."], "caution": "The crystal's structure or ground state is in some doubt; see the notes after the results.", "values": {"mean_charges_e": {"Ba": 1.74, "Y": 2.38, "F": -0.84}, "mean_basin_volumes_Å3": {"Ba": 23.1, "Y": 12.2, "F": 15.3}}, "structure": {"cell": {"a": 5.78, "b": 13.051, "c": 8.791, "beta": 90.62}, "sites": [["Ba", "4e", 0.24, 0.0632, 0.3263], ["Ba", "4e", 0.2385, 0.7215, 0.4419], ["Y", "4e", 0.2777, 0.124, 0.7905], ["F", "4e", 0.0185, 0.1041, 0.5965], ["F", "4e", 0.0179, 0.2475, 0.3099], ["F", "4e", 0.2057, 0.5414, 0.2869], ["F", "4e", 0.2131, 0.1415, 0.0358], ["F", "4e", 0.3755, 0.5737, 0.6271], ["F", "4e", 0.491, 0.1049, 0.5807], ["F", "4e", 0.4916, 0.2334, 0.3032]], "relaxed_in": "r²SCAN", "starting_structure": "a calculated one from the Materials Project"}, "ground_state": {"method": "r²SCAN", "program": "our DFT code", "energy_above_hull_meV_per_atom": 18, "magnetic_order": "none"}, "notes_on_the_results": {"notes": ["The remaining notes are on the crystal's structure and ground state.", "Learned potentials relaxed some other structures of this formula and put them higher, and DFT didn't calculate them, so one may still be lower."]}, "run_times": {"this_property": ["Our DFT code, r²SCAN single point with Bader charges (40 atoms, 60 k-points): 26 s on 16 vCPUs (AMD EPYC)."]}}